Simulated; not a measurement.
{"formula": "LaCuAu4In2", "space_group": "R-3m", "property": "Bader charges", "method": {"name": "r²SCAN, with Bader's analysis of the density", "program": "our DFT code", "known_error": "In our tests on over 100 crystals, our DFT code's and VASP's mean charges of an element differed by 0.01 e in the median, and by about 0.3 e at most, in perchlorates, where our DFT code's match a calculation with all the electrons."}, "notes": ["Sites are numbered by element in the order of the structure's list, and are given only where an element's atoms differ by 0.05 e or more.", "A Bader charge is not an oxidation state: in a salt it's usually smaller, and in an alloy it also counts how the atoms share the space.", "Our own script averages the atoms' charges, and gives any maximum of the density on a bond between two like atoms of a non-metal or metalloid to those atoms.", "Electrons between the atoms, as in an electride, count as an atom's unless the density has a maximum there.", "The values leave out spin–orbit coupling."], "values": {"mean_charges_e": {"La": 1.7, "Cu": 0.31, "Au": -0.83, "In": 0.65}, "charges_of_unlike_sites_e": {"Au1": -0.6, "Au2": -1.06}, "mean_basin_volumes_Å3": {"La": 22.2, "Cu": 12.3, "Au": 23.9, "In": 18.0}}, "structure": {"cell": {"a": 4.582, "c": 27.433}, "sites": [["La", "3a", 0, 0, 0], ["Cu", "3b", 0, 0, 0.5], ["Au", "6c", 0, 0, 0.1368], ["Au", "6c", 0, 0, 0.3976], ["In", "6c", 0, 0, 0.2399]], "relaxed_in": "r²SCAN", "starting_structure": "a calculated one from the Alexandria database"}, "ground_state": {"method": "r²SCAN", "program": "our DFT code", "energy_above_hull_meV_per_atom": 62, "magnetic_order": "none"}, "run_times": {"this_property": ["Our DFT code, r²SCAN single point with Bader charges (8 atoms, 578 k-points): 28 s on 4 vCPUs (AMD EPYC)."]}}